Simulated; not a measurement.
{"formula": "Ti2IBr3", "space_group": "Pmn2_1", "property": "Bader charges", "method": {"name": "r²SCAN+U+rVV10 (U = 1.4 eV on Ti), with Bader's analysis of the density", "program": "our DFT code", "known_error": "In our tests on over 100 crystals, our DFT code's and VASP's mean charges of an element differed by 0.01 e in the median, and by about 0.3 e at most, in perchlorates, where our DFT code's match a calculation with all the electrons."}, "notes": ["A Bader charge is not an oxidation state: in a salt it's usually smaller, and in an alloy it also counts how the atoms share the space.", "Our own script averages the atoms' charges, and gives any maximum of the density on a bond between two like atoms of a non-metal or metalloid to those atoms.", "The values leave out spin–orbit coupling.", "The remaining notes are on the crystal's structure and ground state.", "In our tests on five chlorides and bromides, the gap in r²SCAN with a U was up to 1.5 eV too narrow.", "r²SCAN+U+rVV10 can choose the wrong magnetic order, or give one to a crystal that really has none."], "caution": "The crystal's structure or ground state is in some doubt; see the notes after the results.", "structure": {"cell": {"a": 3.977, "b": 6.868, "c": 12.925}, "sites": [["Ti", "2a", 0, -0.0864, -0.0022], ["Ti", "2a", 0, 0.5801, 0.5], ["I", "2a", 0, 0.9181, 0.6344], ["Br", "2a", 0, 0.2517, 0.3832], ["Br", "2a", 0, 0.251, 0.8857], ["Br", "2a", 0, 0.5849, 0.1149]], "relaxed_in": "r²SCAN+U+rVV10 (U = 1.4 eV on Ti)", "starting_structure": "a calculated one from the Open Quantum Materials Database"}, "values": {"mean_charges_e": {"Ti": 1.44, "I": -0.66, "Br": -0.74}, "mean_basin_volumes_Å3": {"Ti": 12.9, "I": 42.7, "Br": 35.7}}, "ground_state": {"method": "r²SCAN+U+rVV10", "program": "our DFT code", "energy_above_hull_meV_per_atom": 11, "magnetic_order": "antiferromagnetic"}, "notes_on_the_results": {"notes": ["The remaining notes are on the crystal's structure and ground state.", "The crystal's relaxation moved far from the starting structure."]}, "run_times": {"this_property": ["Our DFT code, r²SCAN+U+rVV10 single point with Bader charges (24 atoms, 60 k-points, spin-polarised): 2.6 min on 16 vCPUs (Intel Xeon)."]}}